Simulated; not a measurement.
{"formula": "LaNi2AsN", "space_group": "Cmcm", "property": "Raman spectrum", "method": {"name": "harmonic modes at Γ, from force constants by perturbation theory in r²SCAN", "program": "The DFT code, with our own scripts for the modes and their symmetries", "known_error": "In our tests on 8 metals, half of 23 measured Raman lines were met within 2.1%, but three were 13 to 15% off."}, "notes": ["Only a few kinds of bond are examined in naming a mode's motion, so it may also stretch others.", "The lines' areas aren't calculated.", "The k-points can move a metal's low modes far: in our tests a denser mesh raised one by half in one metal, and made a large imaginary one real in another."], "caution": "Some of these results are doubtful; see the notes after them.", "values": {"lines_allowed_by_symmetry": 12, "strongest_line_cm-1": null, "strongest_line_percent_of_area": null, "strongest_line_efficiency_1e-9_per_cm_per_sr": null, "total_efficiency_1e-9_per_cm_per_sr": null, "lines": [{"frequency_cm-1": 91, "symmetry": "B1g", "kinetic_energy_and_motion": "La 84%"}, {"frequency_cm-1": 110, "symmetry": "Ag", "kinetic_energy_and_motion": "La 80%, As 20%"}, {"frequency_cm-1": 120, "symmetry": "B1g", "kinetic_energy_and_motion": "Ni 56%, As 27%, La 16%; turns Ni₂N groups"}, {"frequency_cm-1": 132, "symmetry": "B3g", "kinetic_energy_and_motion": "La 53%, Ni 40%"}, {"frequency_cm-1": 149, "symmetry": "B3g", "kinetic_energy_and_motion": "Ni 89%; turns Ni₂N groups"}, {"frequency_cm-1": 158, "symmetry": "Ag", "kinetic_energy_and_motion": "Ni 59%, As 35%; turns Ni₂N groups"}, {"frequency_cm-1": 160, "symmetry": "B2g", "kinetic_energy_and_motion": "Ni 100%; turns Ni₂N groups"}, {"frequency_cm-1": 193, "symmetry": "Ag", "kinetic_energy_and_motion": "Ni 99%; stretches Ni–N symmetrically"}, {"frequency_cm-1": 201, "symmetry": "B3g", "kinetic_energy_and_motion": "La 42%, As 31%, Ni 27%"}, {"frequency_cm-1": 218, "symmetry": "B1g", "kinetic_energy_and_motion": "As 66%, Ni 34%; stretches Ni–As"}, {"frequency_cm-1": 232, "symmetry": "Ag", "kinetic_energy_and_motion": "As 44%, Ni 42%; stretches Ni–As"}, {"frequency_cm-1": 246, "symmetry": "B3g", "kinetic_energy_and_motion": "As 51%, Ni 45%; stretches Ni–As"}], "optical_modes_by_where_symmetry_allows_them": {"Raman": "4Ag + 3B1g + B2g + 4B3g", "infrared": "5B1u + 5B2u + 3B3u", "neither Raman nor infrared": "2Au"}}, "structure": {"cell": {"a": 3.702, "b": 11.374, "c": 6.919}, "sites": [["La", "4c", 0, 0.4616, 0.25], ["Ni", "8f", 0, 0.1689, 0.0533], ["As", "4c", 0, 0.7319, 0.25], ["N", "4a", 0, 0, 0]], "relaxed_in": "r²SCAN", "starting_structure": "a calculated one from the Materials Project"}, "ground_state": {"method": "r²SCAN", "program": "dft", "energy_above_hull_meV_per_atom": 0, "magnetic_order": "none"}, "notes_on_the_results": {"notes": ["In r²SCAN the crystal has no gap, so any laser would be in resonance.", "A separate calculation of its harmonic spectrum, by frozen waves, found no imaginary mode at its own wavevectors."]}, "run_times": {"this_property": ["r²SCAN DFPT Γ-point phonons with their ground state (10 atoms, 600 k-points): 23 min on 16 vCPUs (AMD EPYC)."]}}